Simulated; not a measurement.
{"formula": "TmPt3", "space_group": "Pm-3m", "property": "relaxed structure and ground state", "method": {"name": "rVV10", "program": "VASP 6.6.1", "in_general": "The crystal is relaxed with density functional theory in VASP, a plane-wave PAW code, using rVV10, a nonlocal van der Waals functional, with spin. DFT starts from a learned potential's guess (PET-MAD or PET-OMat) where that lies near the starting structure, and from the starting structure too where the guess goes far. A few collinear magnetic orders are tried wherever a moment survives, and the relaxation keeps the starting symmetry unless such an order lowers it. All this is at 0 K, for perfectly ordered crystals, without zero-point energy, spin–orbit coupling or a Hubbard U. VASP gives the energies, forces and stresses, and our own optimiser moves the atoms and the cell, with the stress corrected for the finite cutoff.", "caveats": ["Holding 4f in the core can leave false steps in formation energy against La and Lu, which keep it in the valence. We haven't measured them in rVV10. A frozen 4f shell overstates the lanthanides' contraction. In our r²SCAN tests against measured cells, insulators' volumes were typically 2% too large with Pr or Nd and 1 to 2% too small with Dy to Tm, against 0.5% too large with Y, La or Lu.", "Our PAW files hold the 4f electrons of Tm in the core, as those of a trivalent ion, so its 4f moments and levels are left out unless a method treats that shell by name."]}, "notes": ["Tm is calculated as trivalent, with its 4f electrons held in the core, so their moment and levels are left out.", "Holding 4f in the core can leave false steps in formation energy against La and Lu, which keep it in the valence. We haven't measured them in rVV10. A frozen 4f shell overstates the lanthanides' contraction. In our r²SCAN tests against measured cells, insulators' volumes were typically 2% too large with Pr or Nd and 1 to 2% too small with Dy to Tm, against 0.5% too large with Y, La or Lu."], "values": {"volume_Å3_per_atom": 17.68, "density_g_per_cm3": 17.71, "formation_energy_eV_per_atom": -1.064, "band_gap_eV": 0.0, "magnetic_order_without_4f_moments": "none"}, "structure": {"cell": {"a": 4.135}, "sites": [["Tm", "1a", 0, 0, 0], ["Pt", "3c", 0, 0.5, 0.5]], "relaxed_in": "rVV10", "starting_structure": "a measured one from the Crystallography Open Database", "before_relaxation": {"space_group": "Pm-3m", "cell": {"a": 4.04}, "sites": [["Tm", "1a", 0, 0, 0], ["Pt", "3c", 0, 0.5, 0.5]]}}, "measured": ["Measured at an unlisted temperature: a = 4.040 Å (Erdmann and Keller, Journal of Solid State Chemistry 7, 40, 1973; COD 1523571). The relaxed volume is 7.2% larger."], "notes_on_the_results": {"notes": ["Relaxed TmPt₃: space group Pm-3m, 4 atoms in the primitive cell, 17.68 Å³ per atom, 17.71 g/cm³", "Neighbours: Tm has 12 Pt at 2.92 Å [cuboctahedron]. Pt has 4 Tm at 2.92 Å and 8 Pt at 2.92 Å [cuboctahedron].", "Formation energy: −1.064 eV per atom, from hcp Tm (space group P6_3/mmc) and fcc Pt (space group Fm-3m).", "Magnetism: no moments. No lower state came from starting with parallel or opposed spins. Tm's 4f moment is left out, since its 4f electrons are held in the core.", "Band gap (rVV10): none, so it is a metal. The density of states at the Fermi level, averaged over about 0.1 eV, is 0.82 per eV per atom."]}, "run_times": {"this_calculation": ["VASP, rVV10 single point, 10 runs (light settings): from 12 s (4 atoms, 500 k-points) to 66 s (8 atoms, 216 k-points, spin-polarised) on 16 vCPUs, summing to 6.2 min.", "The learned potential PET-OMat, finite-difference Hessian to precondition DFT's relaxation, 2 runs (4 atoms): 9 s each on 4 vCPUs (AMD EPYC).", "VASP, rVV10 relaxation, 2 runs (4 atoms, 3 steps): 52 s (7×7×7 k-mesh) and 65 s (1,458 k-points) on 16 vCPUs (AMD EPYC).", "VASP, rVV10 single point with band energies (4 atoms, 686 k-points, bands at 78 k-points): 29 s on 16 vCPUs (AMD EPYC).", "Together these used 2.3 vCPU-hours."]}}